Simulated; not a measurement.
{"formula": "C13H16N4OS", "space_group": "P-1", "property": "band gap", "method": {"name": "HSE06, without phonons or spin–orbit coupling, but for the values that name the coupling", "program": "dft", "known_error": ""}, "notes": ["Coordinates of k are in the reciprocal axes of the conventional cell."], "values": {"band_gap_eV": 3.14, "gap_type": "indirect, but nearly direct", "valence_top_at": "Γ", "conduction_bottom_at": "zone-boundary point k = (0, 0.5, −0.5)", "least_direct_gap_eV": 3.15, "least_direct_gap_at": "zone-boundary point k = (0, 0, 0.5)", "band_gap_with_spin_orbit_eV": 3.13}, "structure": {"cell": {"a": 5.072, "b": 9.552, "c": 13.758, "alpha": 89.93, "beta": 102.91, "gamma": 95.16}, "sites": [["C", "2i", 0.0182, 0.1641, 0.3839], ["C", "2i", 0.0459, 0.7628, 0.9362], ["C", "2i", 0.1064, 0.2483, 0.88], ["C", "2i", 0.1045, 0.8491, 0.1069], ["C", "2i", 0.12, 0.7769, 0.8402], ["C", "2i", 0.1684, 0.3352, 0.0488], ["C", "2i", 0.1516, 0.6262, 0.6252], ["C", "2i", 0.1783, 0.8531, 0.0164], ["C", "2i", 0.2411, 0.3398, 0.9565], ["C", "2i", 0.2236, 0.4878, 0.6658], ["C", "2i", 0.3539, 0.8778, 0.8301], ["C", "2i", 0.4328, 0.4251, 0.6191], ["C", "2i", 0.5118, 0.2874, 0.6674], ["H", "2i", 0.0374, 0.4159, 0.6535], ["H", "2i", 0.0974, 0.8736, 0.4794], ["H", "2i", 0.1664, 0.2517, 0.8091], ["H", "2i", 0.2057, 0.9211, 0.1673], ["H", "2i", 0.2369, 0.4005, 0.1823], ["H", "2i", 0.2961, 0.9855, 0.8298], ["H", "2i", 0.2969, 0.4995, 0.7467], ["H", "2i", 0.339, 0.9296, 0.0058], ["H", "2i", 0.3373, 0.2083, 0.6573], ["H", "2i", 0.3535, 0.4096, 0.539], ["H", "2i", 0.4064, 0.4141, 0.9464], ["H", "2i", 0.3357, 0.7559, 0.3654], ["H", "2i", 0.4213, 0.8605, 0.7618], ["H", "2i", 0.3881, 0.4991, 0.3728], ["H", "2i", 0.4041, 0.6975, 0.2525], ["H", "2i", 0.5241, 0.8683, 0.8934], ["O", "2i", 0.3105, 0.4228, 0.1216], ["N", "2i", 0.0272, 0.302, 0.2333], ["N", "2i", 0.0337, 0.7198, 0.6745], ["N", "2i", 0.0781, 0.8053, 0.5361], ["N", "2i", 0.1845, 0.6785, 0.5407], ["S", "2i", 0.1707, 0.0239, 0.3595]], "relaxed_in": "r²SCAN+rVV10", "starting_structure": "a measured one from the Crystallography Open Database"}, "ground_state": {"method": "r²SCAN+rVV10", "program": "dft", "energy_above_hull_meV_per_atom": 213, "band_gap_eV": 2.35, "magnetic_order": "none"}, "notes_on_the_results": {"notes": ["The gap with spin–orbit coupling is HSE06's, less the 0.01 eV that the coupling takes from the gap in r²SCAN on this structure.", "The remaining notes are on the crystal's structure and ground state.", "Its volume ends 8% smaller than in the measured structure from which it began. The calculation leaves out thermal and zero-point expansion."]}, "run_times": {"this_property": ["HSE06 single point with band energies (70 atoms, 20 k-points, bands at 6 k-points): 1.7 min on 32 vCPUs (Intel Xeon).", "r²SCAN single point, 2 runs (70 atoms): 10 s (16 k-points) and 26 s (64 k-points) on 16 vCPUs (Intel Xeon).", "r²SCAN single point with band energies, 2 runs (70 atoms, 16 k-points): 35 s (bands at 51 k-points) and 52 s (bands at 80 k-points) on 16 vCPUs (Intel Xeon).", "r²SCAN+SOC single point with band energies (70 atoms, 16 k-points, with a search for the band edges over many further k-points): 16 s on 16 vCPUs (AMD EPYC).", "Together these used 90 vCPU-minutes.", "Of these, the runs added for a study of the band edges with spin–orbit coupling (methods run: r²SCAN, r²SCAN+SOC) used 37 vCPU-minutes.", "A calculation may also rest on runs that weren't added for it."]}}